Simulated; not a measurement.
{"formula": "SrEuF4", "space_group": "P4/mmm", "property": "relaxed structure and formation energy", "method": {"name": "r²SCAN", "program": "dft", "known_error": "On oxides and halides in our tests, it missed measured formation enthalpies by 0.07 eV per atom and volumes by 1% on average. Its competing phases and elements may have used any of our builds. Put on one zero, their energies agreed within 0.13 meV per atom in nine of ten, but about one magnetic run in fifty ended in another state."}, "notes": ["A learned potential took the relaxation's first steps, and DFT finished it. No distortion of lower symmetry was looked for, except any that an order of spins or orbitals brings, so the crystal may be unstable against one.", "The hull is built from a list of measured and predicted phases of these elements, in the same method. Most of those were relaxed by a learned potential and then loosely by DFT, which in a few left the potential's cell as it was.", "Our list of phases has no other structure of this formula, so none was compared.", "r²SCAN can make the volume of a compound of divalent Eu 5% too small.", "r²SCAN can choose the wrong magnetic order, or give one to a crystal that really has none."], "caution": "Some of these results are doubtful; see the notes after them.", "values": {"formation_energy_eV_per_atom": -4.164, "energy_above_hull_meV_per_atom": 1, "cohesive_energy_eV_per_atom": 5.41, "band_gap_eV": 0.27, "gap_is_direct": false, "least_direct_gap_eV": 0.32, "density_g_per_cm3": 5.37, "volume_Å3_per_atom": 16.26, "magnetic_order": "ferromagnetic", "kind_of_order_is_decided_in_this_method": false, "net_moment_μB_per_formula_unit": 7.0, "dimensions_of_bonding": 3, "is_polar": false, "nearest_neighbours_Å": {"Eu–F": 2.51, "Sr–F": 2.51}, "neighbours": {"Sr": "8 F at 2.51 Å [SrF₈ cube]", "Eu": "8 F at 2.51 Å [EuF₈ cube]", "F": "2 Sr at 2.51 Å and 2 Eu at 2.51 Å"}, "lowest_mixture_of_other_formulas": [{"formula": "EuF2", "space_group": "Fm-3m", "share_of_atoms": 0.5, "formation_energy_eV_per_atom": -4.09, "structure_is_from": "the Materials Project"}, {"formula": "SrF2", "space_group": "Fm-3m", "share_of_atoms": 0.5, "formation_energy_eV_per_atom": -4.24, "structure_is_from": "the Materials Project"}], "energy_above_that_mixture_meV_per_atom": 1}, "structure": {"cell": {"a": 4.1, "c": 5.802}, "sites": [["Sr", "1a", 0, 0, 0], ["Eu", "1d", 0.5, 0.5, 0.5], ["F", "4i", 0, 0.5, 0.249]], "relaxed_in": "r²SCAN", "before_relaxation": {"source": "a calculated one, made by putting other elements into a structure from the Materials Project or the Crystallography Open Database and relaxing it with the learned potential PET-OMat", "space_group": "P4/mmm", "cell": {"a": 4.144, "c": 5.871}, "sites": [["Sr", "1a", 0, 0, 0], ["Eu", "1d", 0.5, 0.5, 0.5], ["F", "4i", 0, 0.5, 0.2501]]}}, "notes_on_the_results": {"notes": ["Through its 8 F, Sr shares edges with 4 Sr and 8 Eu. Through its 8 F, Eu shares edges with 8 Sr and 4 Eu.", "The formation energy is relative to fcc Sr (ferromagnetic in r²SCAN, unlike the real metal; the moments lower that metal by about 8 meV per Sr atom), distorted bcc Eu (antiferromagnetic in r²SCAN) and F₂ molecules.", "The relaxed crystal is itself among the listed phases, one from OQMD.", "The magnetic order is undecided, since the lowest states are too close to rank with confidence.", "The gap depends on the order: in r²SCAN and on the same k-points, another state, with opposed spins and no net moment, has a gap that is 0.12 eV wider.", "The band gap is indirect, from M to Γ. Both edges of the gap belong to the majority spin. The least direct gap within one spin lies at Γ. r²SCAN puts europium's filled 4f states too high, so the real gap may be much wider than r²SCAN's."]}, "run_times": {"relaxation_and_ground_state": ["r²SCAN single point, 14 runs (spin-polarised): from 7 s (6 atoms, 96 k-points) to 20 s (12 atoms, 196 k-points) on 4 vCPUs (Intel Xeon), summing to 2.9 min.", "r²SCAN relaxation (6 atoms, 245 k-points, spin-polarised, 5 steps): 14 s on 4 vCPUs (Intel Xeon).", "r²SCAN single point with band energies, 2 runs (6 atoms, 392 k-points, spin-polarised): 14 s (bands at 12 k-points) and 16 s (bands at 139 k-points) on 4 vCPUs (Intel Xeon).", "Together these used 14 vCPU-minutes."]}}